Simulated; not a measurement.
{"formula": "Ti5Cu2Ga5", "space_group": "C2/m", "property": "relaxed structure and formation energy", "method": {"name": "r²SCAN", "program": "dft", "known_error": "On alloys and other crystals with few anions or none in our tests, it missed measured formation enthalpies by 0.05 eV per atom and volumes by 1.5% on average. Its competing phases and elements may have used any of our builds. Put on one zero, their energies agreed within 0.13 meV per atom in nine of ten, but about one magnetic run in fifty ended in another state."}, "notes": ["A learned potential took the relaxation's first steps, and DFT finished it. No distortion of lower symmetry was looked for, except any that an order of spins or orbitals brings, so the crystal may be unstable against one.", "The hull is built from a list of measured and predicted phases of these elements, in the same method. Most of those were relaxed by a learned potential and then loosely by DFT, which in a few left the potential's cell as it was.", "In our tests the cohesive energies of 22 transition metals missed by 0.4 eV per atom on average, and a compound carries its elements' errors in proportion.", "The states at the Fermi level are averaged over about 0.1 eV.", "A label such as Ti1 counts that element's sites, in the structure's order.", "The formation energy is relative to ω-Ti (lower in r²SCAN than its usual form), fcc Cu and α-Ga.", "Our list of phases has no other structure of this formula, so none was compared.", "r²SCAN can give a metal moments that are too large, or that the real one lacks, and can choose the wrong order."], "structure": {"cell": {"a": 13.406, "b": 4.099, "c": 8.371, "beta": 127.55}, "sites": [["Ti", "2a", 0, 0, 0], ["Ti", "4i", 0.0978, 0, 0.7831], ["Ti", "4i", 0.1726, 0, 0.5185], ["Cu", "4i", 0.3483, 0, 0.9488], ["Ga", "2d", 0, 0.5, 0.5], ["Ga", "4i", 0.2589, 0, 0.2086], ["Ga", "4i", 0.4356, 0, 0.7403]], "relaxed_in": "r²SCAN", "before_relaxation": {"source": "a calculated one from the Alexandria database", "space_group": "C2/m", "cell": {"a": 13.476, "b": 4.123, "c": 8.427, "beta": 127.33}, "sites": [["Ti", "2a", 0, 0, 0], ["Ti", "4i", 0.0993, 0, 0.7857], ["Ti", "4i", 0.1717, 0, 0.5191], ["Cu", "4i", 0.3491, 0, 0.9514], ["Ga", "2d", 0, 0.5, 0.5], ["Ga", "4i", 0.2592, 0, 0.2071], ["Ga", "4i", 0.434, 0, 0.7387]]}}, "values": {"formation_energy_eV_per_atom": -0.407, "energy_above_hull_meV_per_atom": 46, "cohesive_energy_eV_per_atom": 4.19, "band_gap_eV": 0.0, "states_at_fermi_level_per_eV_per_atom": 0.52, "unenhanced_sommerfeld_coefficient_mJ_per_K2_per_mol_of_atoms": 1.23, "density_g_per_cm3": 6.51, "volume_Å3_per_atom": 15.2, "magnetic_order": "antiferromagnetic", "kind_of_order_is_decided_in_this_method": true, "net_moment_μB_per_formula_unit": 0.0, "dimensions_of_bonding": 3, "is_polar": false, "nearest_neighbours_Å": {"Cu–Ga": 2.39, "Ga–Ga": 2.61, "Ti–Ga": 2.68, "Ti–Cu": 2.73}, "neighbours": {"Ti1": "6 Ga (4 at 2.72 and 2 at 2.78 Å), 4 Cu at 2.73 Å and 4 Ti (2 at 2.81 and 2 at 3.46 Å)", "Ti2": "3 Cu (1 at 2.74 and 2 at 2.79 Å), 7 Ga (4 at 2.78, 1 at 2.82 and 2 at 2.85 Å) and 3 Ti (1 at 2.81, 1 at 2.89 and 1 at 2.94 Å)", "Ti3": "8 Ga (7 at 2.68 to 3.02 and 1 at 3.42 Å), 1 Cu at 2.86 Å and 5 Ti (4 at 2.89 to 3.06 and 1 at 3.46 Å)", "Cu": "5 Ga (4 at 2.39 to 2.63 and 1 at 3.06 Å) and 6 Ti at 2.73 to 2.86 Å", "Ga1": "4 Ga (2 at 2.61 and 2 at 2.63 Å) and 8 Ti (4 at 2.78 and 4 at 3.02 Å) [cuboctahedron]", "Ga2": "3 Cu (2 at 2.39 and 1 at 3.06 Å), 1 Ga at 2.61 Å and 7 Ti (5 at 2.78, 1 at 2.82 and 1 at 3.42 Å)", "Ga3": "2 Cu at 2.44 and 2.63 Å, 1 Ga at 2.63 Å and 7 Ti at 2.68 to 2.85 Å"}, "shortest_distances_of_other_pairs_Å": {"Cu–Cu": 3.61}, "lowest_mixture_of_other_formulas": [{"formula": "TiGa", "space_group": "P4/mmm", "share_of_atoms": 0.5, "formation_energy_eV_per_atom": -0.527, "structure_is_from": "the Materials Project"}, {"formula": "TiCuGa", "space_group": "P6_3/mmc", "share_of_atoms": 0.5, "formation_energy_eV_per_atom": -0.379, "structure_is_by_analogy": true}], "energy_above_that_mixture_meV_per_atom": 46}, "run_times": {"relaxation_and_ground_state": ["The learned potential PET-MAD, first guess at the structure, which DFT may not use (12 atoms): 11 s on 4 vCPUs (AMD EPYC).", "r²SCAN single point, 2 runs (12 atoms): 23 s (200 k-points, light settings) and 28 s (60 k-points, spin-polarised) on 4 vCPUs (Intel Xeon).", "r²SCAN single point, 37 runs (spin-polarised): from 14 s (12 atoms, 200 k-points, light settings) to 2.0 min (24 atoms, 288 k-points) on 16 vCPUs, summing to 25 min.", "r²SCAN relaxation, 3 runs (spin-polarised): from 64 s (12 atoms, 225 k-points, 6 steps) to 3.5 min (24 atoms, 120 k-points, 5 steps) on 16 vCPUs, summing to 6.3 min.", "r²SCAN single point with band energies (24 atoms, 288 k-points, bands at 357 k-points, spin-polarised): 7.3 min on 16 vCPUs (Intel Xeon).", "Together these used 10 vCPU-hours."]}}